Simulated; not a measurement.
{"formula": "SrZnSn2", "space_group": "P2_1/m", "property": "optical response and colour of a metal", "method": {"name": "r²SCAN", "program": "dft", "known_error": "In our tests on 21 metals, its reflectance near 633 nm missed the measured one by 4 percentage points in the median, but by 19 to 28 in copper, TiN and AuAl₂, and in an earlier test by 38 in VN."}, "notes": ["The spectrum is that of independent particles, without local fields or spin–orbit coupling. The free electrons' damping isn't calculated, but taken as 0.1 eV. The transitions between bands are smeared by 0.1 eV, and their lifetimes, which would smooth peaks and dips, are left out.", "A reflectance is a flat surface's at normal incidence, and the colour is that of its mirror reflection in daylight. They and ε are means over polarisations. The film is free-standing and has that mean ε, and the sunlight is AM1.5G. The sphere is far smaller than the wavelength, and a value for a range is a mean over photon energy. The dip is the lowest clear local minimum from 390 to 750 nm, and its place is only rough.", "The lowest plasmon is taken as the first energy at which ε₁ rises through zero with an ε₂ under 2, or under 5 if that zero is sharp. The strongest peak of energy loss can lie far higher. Over 8 eV ε₁ often grazes zero, so the plasmon can be many eV wide, and another zero could have counted. Its energy hasn't been tested against measurement."], "structure": {"cell": {"a": 4.98, "b": 4.545, "c": 9.962, "beta": 104.06}, "sites": [["Sr", "2e", 0.1331, 0.25, 0.212], ["Zn", "2e", 0.3426, 0.25, 0.6549], ["Sn", "2e", 0.3732, 0.25, 0.922], ["Sn", "2e", 0.7615, 0.25, 0.5046]], "relaxed_in": "r²SCAN", "starting_structure": "a calculated one from the Alexandria database"}, "values": {"unscreened_plasma_energy_of_free_electrons_eV": 4.49, "least_unscreened_plasma_energy_over_polarisations_eV": 2.54, "polarisation_of_plasmon_and_onset": "in the direction in which the crystal conducts best", "lowest_plasmon_eV": 12.01, "interband_onset_eV": null, "reflectance_percent": {"450 nm": 53, "550 nm": 47, "633 nm": 48, "650 nm": 48}, "permittivity_at_633_nm": {"ε1": 7.2, "ε2": 17}, "dip_in_reflectance": {"wavelength_nm": 580, "reflectance_percent": 47}, "interband_ε2": {"0.5 eV": 27, "0.75 eV": 21, "1 eV": 16, "1.25 eV": 16, "1.5 eV": 13, "2 eV": 17, "3 eV": 20, "5 eV": 5.0}, "colour_CIELAB": {"L*": 75, "a*": 2, "b*": -5, "C*": 5}, "sunlight_absorbed_by_an_opaque_piece_percent": 45, "daylight_through_a_10_nm_film_percent": 24, "width_of_hyperbolic_range_eV": 0.32, "absorption_of_a_small_sphere_in_water_um2_per_um3": {"400 to 700 nm": 13, "700 to 1350 nm": 6.2}, "mean_interband_ε2_from_800_to_2500_nm": 18}, "ground_state": {"method": "r²SCAN", "program": "dft", "energy_above_hull_meV_per_atom": 14, "magnetic_order": "none"}, "notes_on_the_results": {"notes": ["The free electrons' plasma energy is 4.49 eV (5.5 along a, 4.9 along b and 2.5 perpendicular to the ab plane). The plasmon is given for light polarised in the direction in which the crystal conducts best. That polarisation's ε₁ first rises through zero at 2.12 eV, but with an ε₂ of 10 that is too damped to count as a plasmon. The lowest zero that is sharp, or has little loss, is the plasmon at 12.01 eV.", "Up to 8 eV, the mean ε₂ of the transitions between bands has a local peak of 21 at 2.8 eV. For light polarised in the direction in which the crystal conducts best, the ε₂ of the transitions between bands is already over 1 at 0.3 eV, the lowest energy that is looked at, so no onset is given. A clear window, in which it stays under 1 just above the plasmon, is looked for only where the plasmon lies under 5 eV.", "At 633 nm, by axis, ε is −2.2 + 10i at 3° from a, 6.3 + 16i along b and 18 + 24i nearly perpendicular to the ab plane. Depending on the polarisation, the reflectance runs from 45 to 52%, a contrast of 7 points.", "The absorption of a small sphere of it in water has no strong, clear peak between 0.5 and 5 eV, but rises to 94 μm² per μm³ by 5 eV. The sphere's plasmon needs ε₁ near −3.5 and a small ε₂.", "From 0.90 eV to 1.22 eV the crystal is hyperbolic: ε₁ is negative for one polarisation and positive for another, and in both larger in size than ε₂. The loss matters least at 1.06 eV, where ε is −25 + 20i at 4° from a and 14 + 12i nearly perpendicular to the ab plane. Its lower end is set by the positive ε₁, and just beyond it ε is 12 + 12i nearly perpendicular to the ab plane. Its upper end is set by the negative ε₁, and just beyond it ε is −17 + 17i at 4° from a."]}, "run_times": {"this_property": ["r²SCAN single point with independent-particle optics (8 atoms, 270 k-points, 71 empty bands, k·p interpolation between the k-points): 66 min on 4 vCPUs (AMD EPYC)."]}}